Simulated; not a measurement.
{"material": "amorphous SiO₂/largely crystalline HfO₂ with an oxide layer of 75% Zr and 25% Ce", "family": "dipole layers between amorphous silica and largely crystalline hafnia", "design": {"dopant": "Ce", "codopant": "Zr", "share": 75}, "added_cations_1e14_per_cm2": {"Ce": 1.81, "Zr": 5.44}, "method": "Learned potentials made this structure. NEP89 quenched the two films, and PET-MAD relaxed them, and then, with every mass set to 25 u, melted the middle of the stack at 5000 K, held it at 3200 K for 4.5 ps, cooled it to 1400 K in 9 ps and then to 100 K, and relaxed it. r²SCAN at 500 eV (PAW, Γ point, dipole correction) then relaxed it for up to 12 steps, towards 0.12 eV/Å. Atoms tagged 0 stayed where the potentials put them, and those tagged 2 moved as one body. The undoped stacks' and crystalline oxides' values were calculated beforehand in the DFT code, with the same PAW files. A threshold shift is the vacuum step of a blank, which is the same stack with a layer of HfO₂, less this stack's.", "check_against_measurements": "This method missed its check: for six elements, differences between mean shifts were 0.32 V off, where 0.25 was allowed and predicting no change gives 0.44. That supports a large change's direction, and not its size. The other quantities are unchecked. No measured shift was compared for Ce. No measured shift was compared for Zr.", "limits": "There is no silicon channel, gate metal or fixed charge, and the layer was put at the interface by hand. The potentials have no explicit long-range electrostatics. PET-MAD's energies favour large dipoles more than r²SCAN's do, so it probably exaggerates differences between layers. The slab's free faces can set its gap. The melt's height is fixed by an assumed volume for each oxide, which the added thickness mostly repeats.", "note": "This is one small glass. Its step scatters from glass to glass by 0.6 to 1.2 V, depending on the layer, so only the mean of many is a prediction. A state's shares are as the DFT code divides it among the atoms, and another division would give other shares.", "zero_of_the_shifts": "The blank only adds HfO₂ to HfO₂, which should shift nothing, yet its vacuum step lies 0.26 ± 0.05 V from that of the stack with no layer, for an unknown cause. So the zero of these shifts is unsure by about that much, and those from the blank were mostly more negative than the measured ones.", "threshold_shift_of_all_cells_V": {"mean": -0.289, "standard_error": 0.06, "cells": 124, "mean_from_the_stack_with_no_layer": -0.02}, "r2SCAN": {"vacuum_step_hafnia_less_silica_eV": -0.564, "slab_gap_eV": 1.254, "highest_filled_state_shares": {"O": 0.95, "Si": 0.0, "Hf": 0.05, "Zr": 0.0, "Ce": 0.0}, "lowest_empty_state_shares": {"O": 0.03, "Si": 0.0, "Hf": 0.0, "Zr": 0.0, "Ce": 0.97}, "threshold_shift_V": -0.995, "largest_force_left_eV_per_angstrom": 0.394, "dopants": {"Ce": {"effective_coordination_number": 4.87, "oxygen_bond_angstrom": 2.166, "share_of_its_oxygens_on_Si": 0.1, "share_of_its_oxygens_on_Hf": 0.7}, "Zr": {"effective_coordination_number": 5.11, "oxygen_bond_angstrom": 2.062, "share_of_its_oxygens_on_Si": 0.28, "share_of_its_oxygens_on_Hf": 0.6}}, "Si_O_Si_bridges": 43, "oxygens_on_one_Si": 10, "O_O_bonds": 0}, "structure_from_the_learned_potentials": {"cell_angstrom": [10.5, 10.5, 29.0], "elements": "O O Si O O O O Si Si O O Si O O O Si O O Si Si Si O O Si O O O Si O O Si Si O O O O O Si Si O O O Si Si O O Si O O Si O O O O O O O O O Si O Si Si O O O O Si Si O O Si O Hf O Hf O Hf Hf O O Hf Hf O O O O Hf O O O O O O O Hf O Hf O Hf O Hf O O Hf O O Hf O O O Hf O Hf O O O O O Hf O O O Hf O O O O Hf Hf O Hf Hf Hf O O O Hf O O O O O Hf Zr O O O O Ce Zr Zr O O O O Zr O Zr Ce O Zr O O O O O O", "tags": "011101000101001110010010000011001100010010101110111010100001101011110111112211121121222211222112111112122111222222221111121112121221121222211222111111111111111111111111", "positions_angstrom": [[2.293, 9.936, 7.045], [7.498, 0.706, 10.119], [5.364, 8.084, 12.028], [2.727, 5.518, 10.487], [10.026, 10.475, 7.25], [9.737, 8.277, 11.264], [7.614, 9.796, 5.942], [3.198, 8.731, 6.451], [0.568, 2.601, 8.518], [8.08, 5.891, 15.196], [9.346, 1.275, 5.154], [4.17, 1.751, 11.208], [1.461, 1.271, 8.526], [9.196, 4.045, 5.285], [6.434, 3.255, 16.309], [6.801, 6.319, 9.597], [5.32, 7.947, 13.7], [6.15, 9.936, 8.097], [1.002, 10.329, 7.945], [7.918, 4.41, 11.531], [3.392, 6.002, 7.327], [3.493, 7.612, 7.604], [3.507, 0.561, 15.138], [0.441, 7.893, 5.651], [5.853, 1.203, 6.136], [0.282, 7.858, 7.292], [1.754, 5.787, 7.394], [6.083, 5.442, 6.593], [8.264, 7.012, 9.493], [4.775, 0.574, 10.241], [0.398, 6.431, 8.103], [9.341, 2.633, 6.074], [9.074, 5.591, 11.584], [7.011, 4.809, 10.229], [2.081, 8.043, 5.379], [0.166, 2.857, 6.976], [4.703, 9.292, 5.969], [2.928, 4.221, 9.554], [6.062, 10.117, 6.481], [10.09, 9.16, 5.07], [2.531, 5.702, 13.12], [6.029, 2.026, 8.596], [3.415, 6.046, 11.845], [9.2, 10.286, 5.845], [0.678, 9.552, 9.386], [1.412, 3.798, 9.148], [10.297, 2.426, 14.876], [9.614, 5.577, 7.507], [8.721, 2.555, 14.421], [5.417, 3.891, 12.808], [9.686, 2.308, 9.305], [6.267, 6.156, 8.036], [3.819, 7.614, 11.696], [4.55, 5.86, 6.126], [3.139, 1.241, 12.318], [10.116, 6.56, 5.139], [7.469, 5.895, 5.82], [5.995, 3.833, 6.597], [8.076, 2.392, 7.054], [6.09, 0.582, 9.291], [6.062, 9.554, 11.97], [9.087, 5.544, 5.93], [8.821, 1.608, 10.447], [3.85, 4.76, 8.297], [9.67, 0.463, 11.241], [1.249, 9.752, 12.035], [6.089, 7.213, 10.781], [0.133, 9.622, 10.923], [6.465, 2.39, 7.079], [8.429, 2.857, 11.419], [0.294, 6.502, 9.691], [9.459, 6.844, 10.571], [6.578, 4.594, 20.163], [8.198, 0.797, 19.802], [4.716, 0.522, 21.921], [8.208, 1.784, 23.5], [8.104, 7.372, 17.881], [1.247, 5.998, 19.765], [2.912, 3.39, 18.454], [6.454, 2.935, 23.929], [5.947, 0.498, 14.815], [8.167, 4.044, 15.837], [9.955, 4.369, 22.398], [9.999, 1.87, 20.037], [4.716, 5.772, 21.916], [9.962, 0.493, 23.874], [1.205, 0.527, 21.917], [4.71, 7.031, 23.497], [9.868, 4.572, 20.173], [1.73, 5.893, 15.676], [9.964, 8.184, 23.927], [8.212, 8.5, 22.114], [4.713, 8.498, 22.109], [6.453, 9.879, 20.264], [4.726, 9.899, 18.317], [4.709, 1.784, 23.5], [4.766, 2.018, 17.906], [4.73, 5.967, 19.812], [8.153, 9.15, 14.168], [6.436, 3.31, 18.503], [6.385, 1.909, 19.979], [1.206, 1.784, 23.499], [3.089, 3.294, 16.302], [1.205, 3.251, 22.107], [1.208, 7.035, 23.494], [3.057, 1.936, 19.924], [9.95, 7.066, 19.866], [10.048, 3.258, 18.537], [6.465, 0.493, 23.872], [4.708, 3.246, 22.105], [2.958, 5.742, 23.859], [9.961, 9.621, 22.401], [8.204, 5.777, 21.917], [2.957, 4.365, 22.395], [8.206, 3.25, 22.109], [1.2, 5.775, 21.914], [4.739, 7.366, 18.39], [2.938, 4.62, 20.232], [6.591, 7.112, 19.997], [1.56, 7.778, 15.867], [2.929, 7.131, 20.083], [2.959, 8.182, 23.925], [8.12, 9.956, 18.283], [4.719, 0.742, 19.795], [4.712, 4.548, 18.37], [6.459, 5.742, 23.873], [3.003, 9.904, 20.291], [6.459, 8.183, 23.931], [3.069, 8.597, 18.647], [6.464, 9.617, 22.403], [8.216, 0.526, 21.918], [1.276, 0.791, 19.797], [8.221, 5.946, 19.658], [6.457, 4.368, 22.4], [10.08, 8.26, 16.085], [9.956, 2.936, 23.927], [2.959, 0.492, 23.868], [8.21, 7.032, 23.501], [2.958, 2.933, 23.925], [8.225, 2.21, 18.3], [9.963, 9.912, 20.258], [1.211, 8.501, 22.103], [9.955, 5.743, 23.869], [2.962, 9.617, 22.4], [8.073, 7.785, 15.698], [3.319, 8.478, 16.574], [1.398, 7.382, 18.027], [0.862, 3.391, 14.109], [3.588, 2.949, 10.277], [9.985, 8.71, 18.405], [6.412, 8.602, 18.54], [4.63, 9.196, 15.176], [1.231, 2.13, 18.241], [4.563, 3.624, 14.182], [5.455, 2.444, 12.014], [4.739, 5.095, 11.997], [1.985, 0.172, 13.63], [6.263, 8.554, 16.321], [2.433, 4.426, 14.652], [7.364, 0.238, 13.253], [0.411, 0.945, 14.672], [4.689, 2.103, 15.812], [2.402, 8.83, 14.323], [6.993, 4.356, 12.899], [8.208, 4.653, 17.937], [10.028, 3.207, 16.355], [1.367, 9.92, 18.312], [1.224, 4.626, 18.315]]}, "structure_after_r2SCAN": {"cell_angstrom": [10.5, 10.5, 29.0], "elements": "O O Si O O O O Si Si O O Si O O O Si O O Si Si Si O O Si O O O Si O O Si Si O O O O O Si Si O O O Si Si O O Si O O Si O O O O O O O O O Si O Si Si O O O O Si Si O O Si O Hf O Hf O Hf Hf O O Hf Hf O O O O Hf O O O O O O O Hf O Hf O Hf O Hf O O Hf O O Hf O O O Hf O Hf O O O O O Hf O O O Hf O O O O Hf Hf O Hf Hf Hf O O O Hf O O O O O Hf Zr O O O O Ce Zr Zr O O O O Zr O Zr Ce O Zr O O O O O O", "tags": "011101000101001110010010000011001100010010101110111010100001101011110111112211121121222211222112111112122111222222221111121112121221121222211222111111111111111111111111", "positions_angstrom": [[2.293, 9.936, 7.045], [7.554, 0.706, 10.12], [5.504, 7.87, 11.893], [2.687, 5.368, 10.655], [10.026, 10.475, 7.25], [9.811, 8.307, 11.24], [7.614, 9.796, 5.942], [3.198, 8.731, 6.451], [0.568, 2.601, 8.518], [8.662, 5.18, 14.773], [9.346, 1.275, 5.154], [4.29, 1.683, 11.166], [1.461, 1.271, 8.526], [9.196, 4.045, 5.285], [6.901, 2.605, 15.91], [6.935, 6.213, 9.516], [5.661, 7.6, 13.503], [6.15, 9.936, 8.097], [1.002, 10.329, 7.945], [8.099, 4.374, 11.431], [3.392, 6.002, 7.327], [3.493, 7.612, 7.604], [4.011, -0.112, 14.959], [0.441, 7.893, 5.651], [5.853, 1.203, 6.136], [0.282, 7.858, 7.292], [1.754, 5.787, 7.394], [6.083, 5.442, 6.593], [8.339, 7.038, 9.468], [4.814, 0.483, 10.192], [0.398, 6.431, 8.103], [9.341, 2.633, 6.074], [9.185, 5.612, 11.552], [7.266, 4.696, 10.059], [2.081, 8.043, 5.379], [0.166, 2.857, 6.976], [4.703, 9.292, 5.969], [2.942, 4.172, 9.586], [6.062, 10.117, 6.481], [10.09, 9.16, 5.07], [2.733, 5.678, 13.37], [6.029, 2.026, 8.596], [3.485, 5.943, 11.947], [9.2, 10.286, 5.845], [0.707, 9.49, 9.316], [1.417, 3.796, 9.144], [10.631, 1.673, 14.535], [9.614, 5.577, 7.507], [9.072, 1.837, 14.057], [5.619, 3.765, 12.661], [9.681, 2.259, 9.243], [6.267, 6.156, 8.036], [3.914, 7.482, 11.662], [4.55, 5.86, 6.126], [3.482, 1.123, 12.422], [10.116, 6.56, 5.139], [7.469, 5.895, 5.82], [5.995, 3.833, 6.597], [8.076, 2.392, 7.054], [6.142, 0.575, 9.285], [6.225, 9.313, 11.75], [9.087, 5.544, 5.93], [8.897, 1.577, 10.44], [3.85, 4.76, 8.297], [9.775, 0.417, 11.196], [1.488, 9.72, 11.827], [6.133, 6.947, 10.696], [0.262, 9.606, 10.86], [6.465, 2.39, 7.079], [8.652, 2.849, 11.408], [0.364, 6.516, 9.686], [9.531, 6.871, 10.551], [7.099, 3.767, 19.698], [8.729, -0.029, 19.302], [5.263, -0.326, 21.417], [8.755, 0.936, 22.996], [8.656, 6.574, 17.405], [1.757, 5.188, 19.288], [3.415, 2.565, 18.056], [7.001, 2.087, 23.425], [6.472, 0.039, 14.588], [8.641, 3.383, 15.493], [10.501, 3.521, 21.894], [10.517, 1.028, 19.572], [5.262, 4.924, 21.412], [10.508, -0.355, 23.37], [1.751, -0.321, 21.413], [5.257, 6.183, 22.994], [10.392, 3.751, 19.71], [1.696, 4.864, 15.426], [10.51, 7.336, 23.423], [8.758, 7.652, 21.61], [5.259, 7.65, 21.605], [6.926, 9.036, 19.725], [5.204, 9.09, 17.604], [5.255, 0.936, 22.996], [5.243, 1.257, 17.439], [5.266, 5.155, 19.33], [8.574, 8.519, 13.815], [6.947, 2.506, 18.079], [6.881, 1.047, 19.48], [1.752, 0.936, 22.995], [3.401, 2.545, 15.906], [1.752, 2.403, 21.604], [1.754, 6.187, 22.99], [3.59, 1.074, 19.468], [10.483, 6.26, 19.386], [10.576, 2.435, 18.108], [7.011, -0.355, 23.368], [5.254, 2.398, 21.602], [3.504, 4.894, 23.356], [10.507, 8.773, 21.897], [8.75, 4.929, 21.413], [3.503, 3.517, 21.891], [8.752, 2.402, 21.606], [1.746, 4.927, 21.41], [5.292, 6.571, 17.921], [3.485, 3.793, 19.762], [7.135, 6.286, 19.527], [2.03, 6.818, 15.202], [3.454, 6.296, 19.57], [3.505, 7.334, 23.422], [8.683, 9.146, 17.792], [5.223, -0.133, 19.241], [5.22, 3.748, 17.899], [7.005, 4.894, 23.369], [3.591, 9.027, 19.757], [7.005, 7.335, 23.427], [3.56, 7.71, 18.102], [7.01, 8.769, 21.899], [8.763, -0.322, 21.415], [1.802, -0.067, 19.307], [8.768, 5.153, 19.216], [7.003, 3.52, 21.896], [10.626, 7.442, 15.569], [10.502, 2.088, 23.423], [3.505, -0.356, 23.364], [8.756, 6.184, 22.998], [3.504, 2.085, 23.421], [8.736, 1.418, 17.84], [10.529, 9.074, 19.746], [1.757, 7.653, 21.6], [10.501, 4.895, 23.366], [3.508, 8.769, 21.896], [8.641, 7.059, 15.262], [3.787, 7.398, 16.014], [1.896, 6.543, 17.523], [1.238, 2.504, 13.671], [3.553, 2.85, 10.276], [10.564, 7.89, 17.879], [6.98, 7.764, 18.064], [5.121, 8.613, 15.168], [1.743, 1.301, 17.796], [4.896, 3.324, 14.04], [5.655, 2.429, 11.731], [4.77, 4.944, 11.992], [2.354, -0.292, 13.553], [6.866, 7.837, 15.933], [2.674, 3.673, 14.385], [7.784, -0.345, 13.028], [0.667, 0.175, 14.567], [5.162, 1.556, 15.396], [2.566, 8.346, 14.006], [7.138, 4.332, 12.746], [8.702, 3.882, 17.52], [10.472, 2.5, 15.958], [1.937, 9.099, 17.802], [1.738, 3.784, 17.901]]}, "run_times": ["melt and quench of 2 cells with the learned potential PET-MAD, 64 runs (168 atoms): 2,177 to 7,781 s each on 4 vCPUs (AMD EPYC, Intel Xeon).", "r²SCAN relaxation, 128 runs (168 atoms): 385 to 3,536 s each on 16 vCPUs (AMD EPYC, Intel Xeon).", "HSE06 single point, 4 runs (168 atoms): 550 to 2,776 s each on 16 vCPUs (AMD EPYC, Intel Xeon)."]}